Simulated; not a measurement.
{"formula": "Ga4As3N", "space_group": "P-43m", "property": "core-level binding energy in X-ray photoemission", "of": {"line": "Ga 2p3/2"}, "method": {"name": "HSE06 without the valence electrons' spin–orbit coupling, with a core electron taken out of one atom in a supercell of 32 atoms, and the valence electrons relaxed (ΔSCF)", "program": "The DFT code for the core holes in HSE06, with its own PAW data, and the DFT code for the rest", "known_error": "In our tests without moments, this calculation in HSE06 put 15 measured lines of elements past Ti too low by 0.4 to 2.8 eV, so only differences between one element's crystals should be set against measurements. None of those tests took the electron out of a crystal that is treated as having no gap, as is done here."}, "notes": ["The energies are the calculation's own, with no measured line to set their scale. In the supercell, the DFT code's search for a lower state of the electrons was off. Satellites, vibrations and surfaces are left out."], "caution": "The crystal's structure or ground state is in some doubt; see the notes after the results.", "structure": {"cell": {"a": 5.374}, "sites": [["Ga", "4e", 0.2226, 0.2226, 0.2226], ["As", "3c", 0, 0.5, 0.5], ["N", "1a", 0, 0, 0]], "relaxed_in": "r²SCAN", "starting_structure": "an ordered model of a disordered alloy, made by putting other elements into a structure from the Materials Project or the Crystallography Open Database and relaxing it with the learned potential PET-OMat"}, "values": {"binding_energy_from_the_fermi_level_eV": 1113.73, "counted_from": "the Fermi level"}, "ground_state": {"method": "r²SCAN", "program": "dft", "energy_above_hull_meV_per_atom": 221, "magnetic_order": "none"}, "notes_on_the_results": {"notes": ["The same calculation in plain r²SCAN gives 1119.30 eV. Part of that difference is the core's own, and alike in all of the element's crystals.", "In rigid bands the hole's electron would lie 0.81 eV above the Fermi level on average, so it was taken out of the supercell. The charged supercell's potential is aligned by the far atoms, with no other correction for its images. The crystal may not screen that charge fully, which would leave the energy a little too low. We haven't tested the supercell's size in HSE06.", "With the hole, the DFT code held the valence electrons' net moment at zero.", "The DFT code warns that the energy may depend on the supercell's size.", "The remaining notes are on the crystal's structure and ground state.", "The ground state's bands, in r²SCAN, touch or overlap only slightly, and that functional can close a real gap."]}, "run_times": {"this_property": ["HSE06 single point (8 atoms, 128 k-points): 35 s on 16 vCPUs (AMD EPYC).", "r²SCAN single point (8 atoms, 128 k-points): 7 s on 4 vCPUs (AMD EPYC).", "HSE06 ΔSCF core-level binding energy from a ground state and a spin-polarised core-hole run (32 atoms, 32 k-points): 4.0 min on 16 vCPUs (Intel Xeon).", "r²SCAN ΔSCF core-level binding energy from a ground state and a spin-polarised core-hole run (32 atoms, 32 k-points): 65 s on 16 vCPUs (Intel Xeon).", "Together these used 91 vCPU-minutes."]}}